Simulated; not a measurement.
{"title": "On β-ZrF₄(100), one Zr atom takes 2 tfac in exchange for the surface's halide", "sort": "ligand exchange", "process": "A model of a step in thermal atomic layer etching. Materials and reagents are varied systematically, so this pair needn't be a known or workable etch.", "surface": "β-ZrF₄(100). The reacting atom is one of the top Zr atoms, chosen for its low coordination. It starts with 6 F as neighbours, of which 1 F is terminal.", "notation": "Each energy is that of its equation's right side less the left, so it's negative where energy is released. What isn't in square brackets is a gas. tfac is trifluoroacetylacetonate.", "series": [{"series": "On fluorides and fluorinated surfaces, a metal atom takes 2 tfac in exchange for the surface's halide", "what_changes": "the surface", "here": "β-ZrF₄(100)"}, {"series": "On β-ZrF₄(100), one Zr atom takes 2 of an anionic ligand in exchange for the surface's halide", "what_changes": "the ligand", "here": "tfac"}, {"series": "On β-ZrF₄(100), one Zr atom takes one tfac after another", "what_changes": "their number", "here": 2}], "method": {"slab": "The slab was cut from the crystal, at r²SCAN+rVV10's lattice, as a stoichiometric and nonpolar one whose ending the learned potential PET-MAD chose. Both its sides were relaxed in r²SCAN+rVV10 before its lowest atoms were held. For this record DFT relaxed all but the 54 held atoms of the slab's 160 (Zr₃₂F₁₂₈), in a periodic cell of 12.59 by 12.59 Å at 75° (1.54 nm²) that is 32.5 Å high.", "dft": "Plane-wave PAW DFT in our DFT code, with a cutoff of 570 eV (around which the plane waves fade out), the Γ point alone, Gaussian smearing of 0.02 eV and a dipole correction. Each gas is one molecule in a box, at the same cutoff. Structures were converged on r²SCAN+rVV10's own forces, to 0.03 eV/Å unless a doubt says otherwise, by our optimiser, in which a learned potential only chooses the next point. Each energy is then a single point with a search for lower electronic states, magnetic ones included. The values in HSE06-D3(BJ), rev-vdW-DF2, RPBE and ωB97M-V are such single points on r²SCAN+rVV10's structures, and not those methods' own minima or saddles. RPBE has no dispersion term, so can put a state that dispersion binds, as it does a large adsorbed molecule, far too high.", "search": "Each changed surface was searched with the potential PET-MAD-S 1.6, learned from r²SCAN without spin, with D3(BJ) added, in 144 to 480 relaxations from random starts, short hot dynamics, ligands placed anew and hops of anions. Only forms in which every ligand is whole and bonded to the reacting atom, and no other metal atom has moved by over 1.6 Å, were counted. Those counts include a deeper search, from new starts and with more moves of anions, for the surface with 2 tfac on its Zr atom and 2 F fewer and the surface without its Zr atom and 4 F. The vacancy was also searched without the limit on moves, which gained 0.1 eV at most. More starts were then made from these states' forms and their relatives' (with other ligands, or more or fewer, on this slab or a like one), and most were first relaxed and ranked with a second learned potential. Such a start led DFT to the given form of [the surface with 2 tfac on its Zr atom and 2 F fewer]. This record's counts and times leave out that ranking, and the starts that weren't kept. Molecules' shapes and spins were searched with the learned potential OrbMol-v2. DFT relaxed the lowest one or few of each, and its own lowest is given. A lower form may exist.", "crystal": "The bulk crystal is ZrF₄ in the space group C2/c, relaxed in r²SCAN+rVV10, with a 3×3×4 mesh of k-points."}, "known_errors": ["This sort missed our check against the temperatures at which chlorosilanes and TiCl₄ begin to etch fluoride powders, which tests only an order. Over 17 cases, the energy of an atom's whole removal from one flat face in r²SCAN+rVV10 put 28 of 38 like pairs (74%) in the measured order, where the mark was 75% and chance gives 50%. Those cases rest on seven slabs, and no other ligand or sort of surface was tested.", "A search with twice the effort and another seed led DFT to a form of one of the changed surfaces over 0.1 eV lower in 11 of 46 repeated cases (by up to 1.33 eV). Those repeats were made without any deeper search. On halides, slabs with 1.5 to 2.1 times the atoms changed 12 cases' energies by 0.076 eV on average (2.1% of their mean size), and by at most 0.22. VASP, on the same structures and where it found the same total moments, changed 26 cases' energies by 0.035 eV on average (1.3% of their mean size), and by at most 0.18. A finer k-mesh changed 24 cases' energies by 0.007 eV on average (0.2% of their mean size), and by at most 0.08.", "With two or more ligands on the atom, one search alone can miss a far lower form. ", "Molecules and crystals passed our check of the changes between like cases, against measured or tabulated enthalpies, which include the vibrations that these energies lack. r²SCAN+rVV10's mean errors, with their shares of the enthalpies' mean size, were 0.17 eV (5%) for 19 sublimations of halides, 0.10 eV (9%) for 13 gaseous dimers and adducts, 0.31 eV (33%) for 9 gas reactions that each exchange two to four F for Cl (half of it from InF₃ alone) and 0.33 eV (35%) for 4 reactions that form gaseous acetylacetonates. In the first two groups its values mostly lie above the enthalpies. On r²SCAN+rVV10's structures the four shares were 4, 8, 50 and 52% in HSE06-D3(BJ); 11, 10, 39 and 46% in rev-vdW-DF2; 43, 42, 41 and 53% in RPBE; 4, 5, 35 and 24% in ωB97M-V.", "Energies are electronic ones, extrapolated to no smearing, with no zero-point, thermal or entropy terms and no spin–orbit coupling. They hold for this slab and coverage, and the slab's size wasn't varied for this case.", "These are differences between minima. No barrier was calculated, nor any decomposition of the ligands, and each gas is the one written molecule, though some would condense or form larger ones."], "values": [{"quantity": "energy to take up the last ligand from its acid", "definition": "[the surface with 1 tfac on its Zr atom and 1 F fewer] + Htfac → [the surface with 2 tfac on its Zr atom and 2 F fewer] + HF", "eV": {"r²SCAN+rVV10": -0.28, "HSE06-D3(BJ)": -0.14, "rev-vdW-DF2": 0.04, "ωB97M-V": -0.38}}, {"quantity": "energy for the atom to leave with its ligands", "definition": "[the surface with 2 tfac on its Zr atom and 2 F fewer] → [the surface without its Zr atom and 4 F] + ZrF₂(tfac)₂", "eV": {"r²SCAN+rVV10": 4.16, "HSE06-D3(BJ)": 3.71, "rev-vdW-DF2": 2.93, "ωB97M-V": 4.24}}, {"quantity": "energy for the atom to leave as its plain halide", "definition": "[the starting surface] → [the surface without its Zr atom and 4 F] + ZrF₄", "eV": {"r²SCAN+rVV10": 3.45, "HSE06-D3(BJ)": 3.1, "rev-vdW-DF2": 2.56, "RPBE": 0.65, "ωB97M-V": 3.49}, "agreement": "The 4 methods with dispersion agree on the sign, and span 0.93 eV, or 27% of r²SCAN+rVV10's value. RPBE, without dispersion, has the same sign as r²SCAN+rVV10."}, {"quantity": "energy of the whole removal from this site", "definition": "[the starting surface] + 2 Htfac → [the surface without its Zr atom and 4 F] + ZrF₂(tfac)₂ + 2 HF", "eV": {"r²SCAN+rVV10": 3.03, "HSE06-D3(BJ)": 2.73, "rev-vdW-DF2": 2.36, "RPBE": 1.09, "ωB97M-V": 2.92}, "agreement": "The 4 methods with dispersion agree on the sign, and span 0.67 eV, or 22% of r²SCAN+rVV10's value. RPBE, without dispersion, has the same sign as r²SCAN+rVV10."}, {"quantity": "energy of the whole removal from the bulk crystal", "definition": "[one Zr atom's share of the bulk crystal] + 2 Htfac → ZrF₂(tfac)₂ + 2 HF", "eV": {"r²SCAN+rVV10": 2.18, "HSE06-D3(BJ)": 1.92, "rev-vdW-DF2": 1.68, "RPBE": 0.81, "ωB97M-V": 2.04}, "agreement": "The 4 methods with dispersion agree on the sign, and span 0.50 eV, or 23% of r²SCAN+rVV10's value. RPBE, without dispersion, has the same sign as r²SCAN+rVV10."}], "states": {"about": "All of these are r²SCAN+rVV10's, unless a key names another method. An atom's number is its place in the cell, and a bonded neighbour is any atom within about 1.3 times the sum of the covalent radii. A slab's gap and edges are those of the whole thin slab at its k-points, surface states and underside included, so they aren't the material's own. Where a molecule has no bound empty level, its LUMO is a state of its box. The dipole is the whole cell's, and is positive where its positive end is on top. Numbers differ from state to state. Positions are those of the reacting atom, its ligands and their bonded neighbours, or of the atoms around a vacancy, with the vacuum along +z.", "each": [{"state": "the starting surface", "formula": "Zr₃₂F₁₂₈", "bonded_neighbours_Å": {"Zr25": "F143 1.87, F133 2.02, F110 2.03, F119 2.04, F124 2.05, F116 2.12"}, "bonds_that_tie_it_to_the_surface_Å": {"Zr25": [2.02, 2.03, 2.04, 2.05, 2.12]}, "bader_charges_e": {"Zr25": 2.88}, "gap_eV": {"r²SCAN+rVV10": 5.56, "HSE06-D3(BJ)": 7.06}, "band_edges_from_the_vacuum_eV": {"r²SCAN+rVV10": {"highest_filled": -10.82, "lowest_empty": -5.26}, "HSE06-D3(BJ)": {"highest_filled": -11.98, "lowest_empty": -4.92}}, "dipole_e_Å": 0.01, "positions_Å": "Zr25 15.18 11.83 17.91; F110 17.09 11.22 18.23; F116 15.98 12.85 16.23; F119 13.26 11.81 17.20; F124 15.23 10.32 16.52; F133 14.82 13.74 18.44; F143 14.66 11.03 19.52"}, {"state": "the surface with 1 tfac on its Zr atom and 1 F fewer", "formula": "Zr₃₂C₅H₄O₂F₁₃₀", "other_starts_relaxed_by_dft_lie_higher_by_eV": [0.0, 0.08, 0.22], "bonded_neighbours_Å": {"Zr25": "F119 2.05, F133 2.07, F110 2.07, F116 2.09, F124 2.12, O160 2.07, O169 2.09"}, "bonds_that_tie_it_to_the_surface_Å": {"Zr25": [2.05, 2.07, 2.07, 2.09, 2.12]}, "ligands'_bonds_to_metal_atoms_Å": ["tfac: O160–Zr25 2.07, O169–Zr25 2.09"], "rise_from_its_starting_place_Å": 0.03, "bader_charges_e": {"Zr25": 2.86, "O160": -1.2, "O169": -1.23, "sum over the ligands": -0.54}, "gap_eV": {"r²SCAN+rVV10": 3.37, "HSE06-D3(BJ)": 4.24}, "dipole_e_Å": 0.63}, {"state": "the surface with 2 tfac on its Zr atom and 2 F fewer", "formula": "Zr₃₂C₁₀H₈O₄F₁₃₂", "other_starts_relaxed_by_dft_lie_higher_by_eV": [0.16, 0.27, 0.33, 0.63], "bonded_neighbours_Å": {"Zr25": "O173 2.02, O159 2.07, F116 2.07, F119 2.08, F110 2.08, F133 2.10, F124 2.11"}, "bonds_that_tie_it_to_the_surface_Å": {"Zr25": [2.07, 2.08, 2.08, 2.1, 2.11]}, "ligands'_bonds_to_metal_atoms_Å": ["tfac: O159–Zr25 2.07, O168–Zr24 2.12", "tfac: O173–Zr25 2.02, O182–Zr21 2.15"], "rise_from_its_starting_place_Å": -0.01, "bader_charges_e": {"Zr25": 2.89, "O159": -1.25, "O168": -1.25, "O173": -1.25, "O182": -1.25, "sum over the ligands": -1.21}, "gap_eV": {"r²SCAN+rVV10": 3.3, "HSE06-D3(BJ)": 4.12}, "band_edges_from_the_vacuum_eV": {"r²SCAN+rVV10": {"highest_filled": -7.42, "lowest_empty": -4.12}, "HSE06-D3(BJ)": {"highest_filled": -7.93, "lowest_empty": -3.81}}, "dipole_e_Å": 1.08, "positions_Å": "Zr21 18.57 9.67 17.88; Zr24 13.97 15.71 18.01; Zr25 15.16 11.88 17.90; F110 17.15 11.25 17.94; F116 15.93 12.92 16.28; F119 13.28 11.49 17.12; F124 15.32 10.34 16.47; F133 14.00 13.63 17.95; O159 16.02 13.06 19.37; C160 16.61 13.46 20.42; C161 16.95 12.35 21.42; F162 15.81 11.90 21.98; F163 17.53 11.31 20.80; F164 17.75 12.75 22.41; C165 16.88 14.76 20.77; C166 16.42 15.89 20.06; C167 16.53 17.23 20.69; O168 15.89 15.81 18.91; H169 17.39 14.93 21.71; H170 17.07 17.91 20.03; H171 15.52 17.65 20.80; H172 17.02 17.19 21.66; O173 14.59 10.57 19.33; C174 14.46 9.78 20.34; C175 13.21 10.08 21.20; F176 13.00 11.39 21.26; F177 12.14 9.49 20.67; F178 13.36 9.61 22.45; C179 15.29 8.76 20.72; C180 16.54 8.49 20.11; C181 17.51 7.59 20.81; O182 16.85 9.02 19.01; H183 15.04 8.23 21.62; H184 17.54 6.63 20.28; H185 18.51 8.01 20.76; H186 17.22 7.41 21.84"}, {"state": "Htfac", "formula": "C₅H₅O₂F₃", "bonded_neighbours_Å": {"H1": "O11 1.02"}, "bader_charges_e": {"H1": 0.65, "O11": -1.19}}, {"state": "HF", "formula": "HF", "bonded_neighbours_Å": {"H1": "F2 0.92"}, "bader_charges_e": {"H1": 0.72, "F2": -0.72}}, {"state": "the surface without its Zr atom and 4 F", "formula": "Zr₃₁F₁₂₄", "other_starts_relaxed_by_dft_lie_higher_by_eV": [0.0, 0.06, 0.11, 0.2], "bonded_neighbours_Å": {"F121": "Zr27 1.91", "F129": "Zr24 1.89", "F109": "Zr21 1.89", "Zr24": "F139 1.89, F129 1.89, F114 2.02, F115 2.12, F140 2.15, F120 2.17", "Zr21": "F109 1.89, F137 1.89, F138 2.05, F110 2.08, F112 2.13, F124 2.15", "Zr23": "F144 1.86, F111 2.04, F113 2.07, F116 2.07, F132 2.08, F123 2.09", "Zr26": "F89 2.03, F69 2.04, F120 2.05, F91 2.05, F67 2.09, F131 2.10, F128 2.11", "F116": "Zr23 2.07, Zr7 2.21"}, "gap_eV": {"r²SCAN+rVV10": 5.34, "HSE06-D3(BJ)": 6.87}, "dipole_e_Å": -0.05, "positions_Å": "Zr21 18.72 9.60 18.00; Zr23 11.12 11.19 16.97; Zr24 13.94 15.61 17.89; Zr26 16.74 14.57 15.05; F109 17.22 10.01 19.06; F116 12.07 10.85 15.17; F121 15.20 10.43 16.27; F129 13.27 13.93 18.42"}, {"state": "ZrF₂(tfac)₂", "formula": "ZrC₁₀H₈O₄F₈", "other_starts_relaxed_by_dft_lie_higher_by_eV": [0.08], "bonded_neighbours_Å": {"Zr1": "F2 1.91, F3 1.91, O13 2.10, O27 2.10, O4 2.21, O18 2.21"}, "bader_charges_e": {"Zr1": 2.78, "F2": -0.7, "F3": -0.7, "O4": -1.23, "O13": -1.24, "O18": -1.23, "O27": -1.24}, "homo_lumo_gap_eV": {"r²SCAN+rVV10": 3.43, "HSE06-D3(BJ)": 4.26}, "positions_Å": "Zr1 10.12 8.23 10.45; F2 10.63 6.48 9.85; F3 8.97 7.85 11.93; O4 10.01 10.39 10.88; C5 10.93 11.21 11.15; C6 10.50 12.67 11.01; F7 11.47 13.54 11.32; F8 9.44 12.93 11.79; F9 10.13 12.91 9.74; C10 12.23 10.91 11.53; C11 12.67 9.60 11.70; C12 14.04 9.31 12.22; O13 11.94 8.58 11.45; H14 12.91 11.72 11.74; H15 14.60 10.21 12.44; H16 14.57 8.72 11.47; H17 13.96 8.68 13.11; O18 11.16 9.15 8.74; C19 10.71 9.89 7.82; C20 11.81 10.63 7.05; F21 12.50 11.43 7.89; F22 11.32 11.41 6.07; F23 12.67 9.77 6.51; C24 9.38 10.09 7.48; C25 8.34 9.42 8.13; C26 6.93 9.56 7.68; O27 8.53 8.65 9.13; H28 9.15 10.75 6.66; H29 6.84 10.21 6.81; H30 6.34 9.96 8.50; H31 6.53 8.58 7.45"}, {"state": "ZrF₄", "formula": "ZrF₄", "bonded_neighbours_Å": {"Zr1": "F5 1.90, F3 1.90, F2 1.90, F4 1.90"}, "bader_charges_e": {"Zr1": 2.75, "F5": -0.69}}]}, "run_times": ["r²SCAN+rVV10 relaxation in our DFT code, with the learned potential PET-MAD choosing the steps, 20 runs (155 to 186 atoms): 52 to 591 s each on 16 vCPUs (AMD EPYC, AMD EPYC 9755, Intel Xeon).", "r²SCAN+rVV10 single point in our DFT code, with a search for lower electronic states, 20 runs (155 to 186 atoms): 105 to 1,188 s each on 16 vCPUs (AMD EPYC, AMD EPYC 9755, Intel Xeon, Intel Xeon 6975P-C).", "search for low forms with the learned potential PET-MAD and D3(BJ), 5 runs (155 to 186 atoms): 2,139 to 5,380 s each on 16 vCPUs (AMD EPYC, Intel Xeon).", "search for low forms with the learned potential PET-MAD and D3(BJ), 3 runs (155 to 160 atoms): 2,904 to 3,748 s each on 32 vCPUs (AMD EPYC).", "rev-vdW-DF2 single point in our DFT code, with a search for lower electronic states, 5 runs (155 to 186 atoms): 51 to 424 s each on 16 vCPUs (AMD EPYC, AMD EPYC 9755, Intel Xeon).", "RPBE single point in our DFT code, with a search for lower electronic states, 5 runs (155 to 186 atoms): 42 to 151 s each on 16 vCPUs (AMD EPYC, AMD EPYC 9755, Intel Xeon).", "HSE06-D3(BJ) single point in our DFT code, with a search for lower electronic states, 2 runs (155 to 160 atoms): 21 to 23 s each on one H200.", "ωB97M-V single point in our DFT code, with a search for lower electronic states (160 atoms): 59 s on one H200.", "HSE06-D3(BJ) single point in our DFT code, with a search for lower electronic states, 3 runs (155 to 186 atoms): 22 to 31 s each on one H100.", "ωB97M-V single point in our DFT code, with a search for lower electronic states, 4 runs (155 to 186 atoms): 62 to 79 s each on one H100.", "search for a molecule's low forms with the learned potential OrbMol-v2, 4 runs (2 to 31 atoms): 13 to 160 s each on 8 vCPUs (AMD EPYC, Intel Xeon).", "r²SCAN+rVV10 relaxation of a molecule in our DFT code, with the learned potential OrbMol-v2 choosing the steps, 5 runs (2 to 31 atoms): 12 to 202 s each on 16 vCPUs (AMD EPYC, Intel Xeon).", "r²SCAN+rVV10 single point of a molecule in our DFT code, with a search for lower electronic states, 3 runs (15 to 31 atoms): 43 to 241 s each on 16 vCPUs (AMD EPYC, Intel Xeon).", "rev-vdW-DF2 single point of a molecule in our DFT code, with a search for lower electronic states, 2 runs (15 to 31 atoms): 20 to 51 s each on 16 vCPUs (AMD EPYC).", "RPBE single point of a molecule in our DFT code, with a search for lower electronic states, 2 runs (15 to 31 atoms): 10 to 43 s each on 16 vCPUs (AMD EPYC, AMD EPYC 9755).", "HSE06-D3(BJ) single point of a molecule in our DFT code, with a search for lower electronic states, 2 runs (5 to 15 atoms): 12 to 19 s each on one H200.", "ωB97M-V single point of a molecule in our DFT code, with a search for lower electronic states, 2 runs (5 to 15 atoms): 14 to 22 s each on one H200.", "r²SCAN+rVV10 single point of a molecule in our DFT code, with a search for lower electronic states, 2 runs (2 to 5 atoms): 32 to 44 s each on 8 vCPUs (AMD EPYC).", "rev-vdW-DF2 single point of a molecule in our DFT code, with a search for lower electronic states, 2 runs (2 to 5 atoms): 18 to 20 s each on 8 vCPUs (AMD EPYC).", "RPBE single point of a molecule in our DFT code, with a search for lower electronic states, 2 runs (2 to 5 atoms): 9 to 12 s each on 8 vCPUs (AMD EPYC).", "HSE06-D3(BJ) single point of a molecule in our DFT code, with a search for lower electronic states (2 atoms): 19 s on 8 vCPUs (AMD EPYC).", "ωB97M-V single point of a molecule in our DFT code, with a search for lower electronic states (2 atoms): 66 s on 8 vCPUs (AMD EPYC).", "HSE06-D3(BJ) single point of a molecule in our DFT code, with a search for lower electronic states (31 atoms): 17 s on one H100.", "ωB97M-V single point of a molecule in our DFT code, with a search for lower electronic states (31 atoms): 36 s on one H100.", "r²SCAN+rVV10 single point of the bulk crystal in our DFT code, with a search for lower electronic states (30 atoms): 18 s on 16 vCPUs (AMD EPYC).", "rev-vdW-DF2 single point of the bulk crystal in our DFT code, with a search for lower electronic states (30 atoms): 11 s on 16 vCPUs (AMD EPYC).", "RPBE single point of the bulk crystal in our DFT code, with a search for lower electronic states (30 atoms): 10 s on 16 vCPUs (AMD EPYC).", "HSE06-D3(BJ) single point of the bulk crystal in our DFT code, with a search for lower electronic states (30 atoms): 23 s on one H200.", "ωB97M-V single point of the bulk crystal in our DFT code, with a search for lower electronic states (30 atoms): 36 s on one H200."]}